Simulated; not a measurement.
{"formula": "Zr2TaZn", "space_group": "P4/mmm", "property": "electric field gradients and quadrupole couplings", "method": {"name": "r²SCAN", "program": "dft", "known_error": "In our tests on 74 crystals, 83 quadrupole couplings of various elements lay typically 10% from the measured ones, and within 25% four times in five, though small ones can be far off."}, "notes": ["The gradients are for atoms at rest. Vzz is the tensor's principal value of largest size. A coupling is the size of eQVzz/h, for the isotope's tabulated quadrupole moment Q (Stone, IAEA, INDC(NDS)-0833, 2021).", "Spin–orbit coupling is left out, which can move the gradients at and beside Ta. In our tests it moved some heavy elements' by next to nothing, and Bi's in Bi₂Se₃ by over half."], "caution": "Some of these results are doubtful; see the notes after them.", "values": {"sites": {"Zr": {"Vzz_1e21_V_per_m2": 4.52, "asymmetry": 0.0, "isotope": "91Zr", "quadrupole_coupling_size_MHz": 19.2, "highest_NQR_line_MHz": 5.77}, "Ta": {"Vzz_1e21_V_per_m2": 21.1, "asymmetry": 0.0, "isotope": "181Ta", "quadrupole_coupling_size_MHz": 1618, "highest_NQR_line_MHz": 347}, "Zn": {"Vzz_1e21_V_per_m2": -1.73, "asymmetry": 0.0, "Vzz_axis": "along c", "isotope": "67Zn", "quadrupole_coupling_size_MHz": 5.1, "highest_NQR_line_MHz": 1.53}}}, "structure": {"cell": {"a": 3.424, "c": 6.643}, "sites": [["Zr", "2g", 0, 0, 0.2527], ["Ta", "1c", 0.5, 0.5, 0], ["Zn", "1d", 0.5, 0.5, 0.5]], "relaxed_in": "r²SCAN", "starting_structure": "a guess, made by putting other elements into a known structure and scaling its cell"}, "ground_state": {"method": "r²SCAN", "program": "dft", "energy_above_hull_meV_per_atom": 103, "magnetic_order": "none"}, "notes_on_the_results": {"notes": ["At Zr and Ta, a coarser mesh of k-points may change the gradient by up to a quarter, or by 0.04 × 10²¹ V/m² where it is small."]}, "run_times": {"this_property": ["r²SCAN single point with electric field gradients (4 atoms, 12,696 k-points): 16 s on 16 vCPUs (AMD EPYC).", "r²SCAN single point with electric field gradients (4 atoms, 5,202 k-points): 22 s on 4 vCPUs (AMD EPYC).", "Together these used 5.7 vCPU-minutes."]}}